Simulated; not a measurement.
{"material": "amorphous SiO₂/largely crystalline HfO₂ with an oxide layer of 75% Tc and 25% Be", "family": "dipole layers between amorphous silica and largely crystalline hafnia", "design": {"dopant": "Be", "codopant": "Tc", "share": 75}, "added_cations_1e14_per_cm2": {"Be": 1.81, "Tc": 5.44}, "method": "Learned potentials made this structure. NEP89 quenched the two films, and PET-MAD relaxed them, and then, with every mass set to 25 u, melted the middle of the stack at 5000 K, held it at 3200 K for 4.5 ps, cooled it to 1400 K in 9 ps and then to 100 K, and relaxed it. r²SCAN at 500 eV (PAW, Γ point, dipole correction) then relaxed it for up to 12 steps, towards 0.12 eV/Å. Atoms tagged 0 stayed where the potentials put them, and those tagged 2 moved as one body. The undoped stacks' and crystalline oxides' values were calculated beforehand in the DFT code, with the same PAW files. A threshold shift is the vacuum step of a blank, which is the same stack with a layer of HfO₂, less this stack's. In trials with Tc alone, no chain of bonds joined the silica to the hafnia in 8 of 11 cells. The shift of such a cell is that of two separate faces with the oxide between them, and not of a bonded gate stack.", "check_against_measurements": "This method missed its check: for six elements, differences between mean shifts were 0.32 V off, where 0.25 was allowed and predicting no change gives 0.44. That supports a large change's direction, and not its size. The other quantities are unchecked. No measured shift was compared for Be. No measured shift was compared for Tc.", "limits": "There is no silicon channel, gate metal or fixed charge, and the layer was put at the interface by hand. The potentials have no explicit long-range electrostatics. PET-MAD's energies favour large dipoles more than r²SCAN's do, so it probably exaggerates differences between layers. The slab's free faces can set its gap. The melt's height is fixed by an assumed volume for each oxide, which the added thickness mostly repeats.", "note": "This is one small glass. Its step scatters from glass to glass by 0.6 to 1.2 V, depending on the layer, so only the mean of many is a prediction. A state's shares are as the DFT code divides it among the atoms, and another division would give other shares.", "zero_of_the_shifts": "The blank only adds HfO₂ to HfO₂, which should shift nothing, yet its vacuum step lies 0.26 ± 0.05 V from that of the stack with no layer, for an unknown cause. So the zero of these shifts is unsure by about that much, and those from the blank were mostly more negative than the measured ones.", "r2SCAN": {"vacuum_step_hafnia_less_silica_eV": -0.226, "slab_gap_eV": 0.308, "highest_filled_state_shares": {"O": 0.41, "Si": 0.0, "Hf": 0.03, "Tc": 0.56, "Be": 0.0}, "lowest_empty_state_shares": {"O": 0.46, "Si": 0.0, "Hf": 0.03, "Tc": 0.51, "Be": 0.0}, "threshold_shift_V": -0.725, "largest_force_left_eV_per_angstrom": 0.423, "dopants": {"Be": {"effective_coordination_number": 3.27, "oxygen_bond_angstrom": 1.616, "share_of_its_oxygens_on_Si": 0.0, "share_of_its_oxygens_on_Hf": 1.0}, "Tc": {"effective_coordination_number": 3.97, "oxygen_bond_angstrom": 1.743, "share_of_its_oxygens_on_Si": 0.0, "share_of_its_oxygens_on_Hf": 0.56}}, "Si_O_Si_bridges": 47, "oxygens_on_one_Si": 2, "O_O_bonds": 1}, "structure_from_the_learned_potentials": {"cell_angstrom": [10.5, 10.5, 31.0], "elements": "O O O O Si O O Si O O O Si O O Si O O Si O O O O O O O O O O Si O Si O Si O O Si O Si O O O O Si O Si O O Si O O Si Si Si O O Si O O O O O Si Si O Si Si O Si Si Si O O O O O O O O O O Hf Hf Hf Hf Hf O Hf O O Hf Hf O O O O O O O O Hf O O O Hf Hf O Hf O O Hf Hf O Hf O O Hf O O O O O O Hf O O Hf Hf Hf O O Hf Hf Hf O Hf O O O O O O O O O O O O O O O Tc O O Be O O O Tc O O O O O Tc Tc O O O O Be O O O Tc Tc", "tags": "0100001010110000100011001011011001110111011010101010100011111110001101102121212122212111221212222211221212211112222121111221121121112222111112211111111111111111111111111111111", "positions_angstrom": [[1.927, 1.31, 7.558], [0.89, 9.076, 12.026], [3.949, 4.829, 5.787], [0.362, 1.265, 5.437], [1.901, 1.433, 5.925], [4.692, 8.739, 5.303], [7.186, 6.087, 12.355], [2.369, 4.428, 5.917], [1.584, 1.231, 11.882], [0.579, 6.617, 7.361], [1.675, 6.643, 11.044], [5.954, 5.296, 11.63], [9.398, 4.539, 7.138], [5.057, 4.369, 7.987], [8.849, 8.543, 5.982], [2.846, 0.21, 5.411], [1.621, 7.039, 13.582], [0.757, 1.27, 8.674], [10.086, 7.746, 5.261], [2.122, 8.178, 5.782], [9.666, 0.399, 11.683], [9.698, 6.342, 11.746], [7.41, 8.107, 5.35], [7.438, 3.297, 8.363], [5.347, 2.656, 9.918], [5.612, 6.641, 6.596], [4.67, 7.957, 9.485], [3.289, 8.448, 11.867], [5.364, 5.053, 6.557], [0.629, 3.799, 11.961], [4.613, 2.734, 11.364], [6.166, 9.104, 7.421], [8.04, 3.655, 6.886], [3.091, 3.223, 11.154], [0.072, 5.175, 9.471], [8.862, 8.234, 9.14], [9.86, 1.13, 7.87], [0.692, 0.004, 11.314], [4.688, 1.189, 11.867], [0.903, 2.549, 9.683], [2.357, 2.89, 5.363], [8.322, 8.616, 12.121], [8.226, 7.074, 11.6], [6.804, 4.389, 6.075], [1.574, 2.688, 11.167], [1.598, 4.3, 7.372], [7.137, 0.544, 11.456], [5.981, 8.136, 6.113], [8.454, 9.689, 9.689], [1.528, 5.65, 5.162], [5.628, 0.087, 11.11], [9.491, 1.085, 6.283], [6.094, 3.806, 9.09], [8.904, 10.156, 5.831], [3.611, 9.394, 7.609], [0.962, 7.053, 5.843], [5.391, 3.891, 12.248], [10.339, 7.821, 9.662], [7.909, 7.185, 9.982], [0.919, 10.491, 9.689], [6.483, 4.957, 10.144], [8.379, 10.04, 11.284], [4.599, 7.916, 11.112], [8.875, 8.168, 7.557], [4.966, 9.235, 8.5], [0.256, 5.11, 7.876], [4.773, 6.392, 11.595], [0.208, 6.456, 10.442], [3.306, 9.262, 6.009], [1.87, 7.803, 12.191], [5.256, 10.468, 9.519], [8.444, 2.309, 6.063], [2.581, 6.639, 25.776], [5.452, 3.668, 18.421], [2.577, 1.39, 25.779], [6.254, 8.034, 21.7], [6.079, 9.079, 25.835], [4.382, 8.099, 16.772], [4.326, 1.429, 23.825], [7.893, 2.585, 19.746], [9.58, 5.268, 24.304], [4.329, 2.682, 25.409], [0.83, 7.931, 25.406], [0.639, 5.417, 14.098], [7.828, 7.932, 25.406], [0.11, 3.23, 18.731], [0.775, 6.625, 21.673], [9.436, 0.101, 22.218], [7.828, 1.432, 23.824], [0.829, 2.681, 25.407], [9.618, 9.335, 20.663], [2.58, 9.08, 25.838], [9.777, 2.657, 21.74], [0.831, 4.153, 24.018], [0.825, 1.431, 23.823], [2.579, 3.831, 25.836], [9.578, 6.636, 25.777], [7.826, 6.682, 23.822], [9.728, 9.001, 18.397], [0.8, 5.188, 17.798], [6.077, 6.638, 25.776], [9.579, 3.827, 25.83], [1.256, 3.723, 13.305], [2.581, 0.018, 24.31], [5.907, 9.697, 20.525], [6.079, 1.389, 25.779], [6.079, 5.268, 24.305], [4.107, 2.723, 16.135], [9.611, 5.378, 22.119], [7.834, 6.719, 21.658], [2.552, 9.988, 20.387], [7.829, 9.405, 24.019], [6.079, 0.018, 24.309], [9.58, 9.076, 25.83], [6.08, 3.83, 25.833], [7.893, 1.504, 21.746], [4.327, 6.679, 23.819], [2.644, 0.285, 22.184], [4.439, 0.587, 20.323], [6.091, 2.662, 21.669], [6.056, 5.492, 22.202], [4.329, 4.153, 24.019], [4.329, 7.93, 25.406], [4.403, 5.41, 16.407], [2.663, 5.802, 22.112], [7.829, 2.682, 25.407], [4.016, 1.96, 21.785], [5.851, 4.28, 20.38], [4.329, 9.403, 24.02], [9.558, 7.842, 22.008], [9.582, 4.157, 20.408], [4.509, 6.859, 21.626], [9.581, 0.018, 24.307], [0.833, 9.404, 24.02], [2.579, 5.268, 24.306], [7.828, 4.154, 24.017], [6.235, 0.177, 22.201], [1.87, 8.606, 15.851], [9.911, 6.069, 19.226], [7.777, 5.089, 20.354], [1.089, 4.898, 20.449], [9.579, 1.386, 25.779], [0.828, 6.679, 23.822], [2.09, 2.89, 22.023], [1.157, 4.908, 15.867], [2.604, 4.107, 18.047], [2.646, 9.594, 18.308], [7.588, 7.331, 17.361], [7.894, 0.056, 20.278], [2.358, 1.667, 19.399], [8.4, 4.224, 15.574], [8.172, 7.881, 19.946], [2.165, 6.759, 18.0], [0.727, 2.348, 22.478], [9.065, 4.535, 17.164], [7.171, 2.291, 17.062], [8.914, 2.727, 15.016], [7.61, 1.35, 18.38], [10.226, 6.849, 16.94], [0.5, 0.215, 19.836], [3.914, 3.732, 20.79], [5.632, 9.048, 11.654], [1.195, 1.187, 16.99], [2.772, 8.236, 17.208], [0.828, 1.537, 18.565], [4.922, 6.003, 19.956], [6.398, 0.079, 18.384], [4.033, 8.598, 20.645], [1.191, 8.396, 20.754], [2.426, 4.218, 21.188], [6.74, 4.418, 15.471], [9.146, 5.442, 14.495], [9.225, 0.928, 17.988], [9.051, 7.421, 18.161], [4.164, 3.981, 17.237]]}, "structure_after_r2SCAN": {"cell_angstrom": [10.5, 10.5, 31.0], "elements": "O O O O Si O O Si O O O Si O O Si O O Si O O O O O O O O O O Si O Si O Si O O Si O Si O O O O Si O Si O O Si O O Si Si Si O O Si O O O O O Si Si O Si Si O Si Si Si O O O O O O O O O O Hf Hf Hf Hf Hf O Hf O O Hf Hf O O O O O O O O Hf O O O Hf Hf O Hf O O Hf Hf O Hf O O Hf O O O O O O Hf O O Hf Hf Hf O O Hf Hf Hf O Hf O O O O O O O O O O O O O O O Tc O O Be O O O Tc O O O O O Tc Tc O O O O Be O O O Tc Tc", "tags": "0100001010110000100011001011011001110111011010101010100011111110001101102121212122212111221212222211221212211112222121111221121121112222111112211111111111111111111111111111111", "positions_angstrom": [[1.927, 1.31, 7.558], [0.899, 9.092, 11.993], [3.949, 4.829, 5.787], [0.362, 1.265, 5.437], [1.901, 1.433, 5.925], [4.692, 8.739, 5.303], [7.183, 6.123, 12.324], [2.369, 4.428, 5.917], [1.618, 1.233, 11.864], [0.579, 6.617, 7.361], [1.693, 6.676, 11.011], [5.956, 5.308, 11.623], [9.398, 4.539, 7.138], [5.057, 4.369, 7.987], [8.849, 8.543, 5.982], [2.846, 0.21, 5.411], [1.52, 7.035, 13.542], [0.757, 1.27, 8.674], [10.086, 7.746, 5.261], [2.122, 8.178, 5.782], [9.682, 0.428, 11.659], [9.716, 6.356, 11.723], [7.41, 8.107, 5.35], [7.438, 3.297, 8.363], [5.394, 2.645, 9.914], [5.612, 6.641, 6.596], [4.67, 7.964, 9.489], [3.297, 8.444, 11.892], [5.364, 5.053, 6.557], [0.758, 3.813, 12.037], [4.644, 2.734, 11.35], [6.166, 9.104, 7.421], [8.04, 3.655, 6.886], [3.131, 3.213, 11.068], [0.078, 5.192, 9.469], [8.87, 8.256, 9.136], [9.86, 1.13, 7.87], [0.706, 0.019, 11.304], [4.701, 1.193, 11.858], [0.895, 2.552, 9.694], [2.357, 2.89, 5.363], [8.347, 8.633, 12.093], [8.232, 7.093, 11.582], [6.804, 4.389, 6.075], [1.62, 2.688, 11.158], [1.598, 4.3, 7.372], [7.145, 0.555, 11.445], [5.981, 8.136, 6.113], [8.458, 9.71, 9.676], [1.528, 5.65, 5.162], [5.638, 0.092, 11.106], [9.491, 1.085, 6.283], [6.102, 3.814, 9.09], [8.904, 10.156, 5.831], [3.611, 9.394, 7.609], [0.962, 7.053, 5.843], [5.406, 3.896, 12.228], [10.352, 7.849, 9.641], [7.929, 7.194, 9.962], [0.928, 10.493, 9.677], [6.475, 4.98, 10.129], [8.394, 10.064, 11.273], [4.599, 7.922, 11.121], [8.875, 8.168, 7.557], [4.966, 9.235, 8.5], [0.256, 5.11, 7.876], [4.772, 6.395, 11.583], [0.229, 6.489, 10.414], [3.306, 9.262, 6.009], [1.864, 7.816, 12.201], [5.259, 10.472, 9.512], [8.444, 2.309, 6.063], [2.118, 7.4, 25.9], [4.909, 4.337, 18.562], [2.114, 2.151, 25.903], [5.897, 8.751, 21.607], [5.616, 9.84, 25.959], [3.893, 8.341, 16.926], [3.863, 2.19, 23.949], [7.566, 3.188, 19.85], [9.116, 6.029, 24.428], [3.866, 3.444, 25.533], [0.367, 8.692, 25.53], [0.504, 5.34, 13.785], [7.365, 8.693, 25.53], [-0.342, 3.837, 18.817], [0.324, 7.352, 21.846], [8.962, 0.801, 22.339], [7.365, 2.193, 23.948], [0.366, 3.442, 25.531], [9.172, 9.984, 20.795], [2.117, 9.841, 25.962], [9.341, 3.353, 21.873], [0.368, 4.914, 24.142], [0.362, 2.192, 23.947], [2.116, 4.592, 25.96], [9.115, 7.397, 25.901], [7.363, 7.443, 23.946], [9.57, 9.462, 18.346], [0.194, 5.549, 17.56], [5.614, 7.4, 25.9], [9.116, 4.588, 25.954], [1.567, 3.713, 13.316], [2.118, 0.779, 24.434], [5.373, 10.482, 20.611], [5.616, 2.151, 25.903], [5.616, 6.029, 24.43], [3.662, 2.812, 16.54], [9.132, 6.11, 22.232], [7.406, 7.384, 21.762], [2.035, 10.773, 20.465], [7.366, 10.166, 24.143], [5.616, 0.78, 24.433], [9.117, 9.837, 25.954], [5.617, 4.591, 25.957], [7.46, 2.183, 21.834], [3.864, 7.441, 23.944], [2.162, 1.022, 22.295], [3.914, 1.386, 20.415], [5.635, 3.392, 21.736], [5.59, 6.253, 22.321], [3.866, 4.914, 24.143], [3.866, 8.691, 25.53], [3.96, 5.478, 16.172], [2.226, 6.549, 22.26], [7.366, 3.444, 25.531], [3.546, 2.71, 21.904], [5.35, 5.032, 20.503], [3.866, 10.164, 24.144], [9.077, 8.578, 22.216], [9.173, 4.832, 20.488], [4.059, 7.647, 21.731], [9.118, 0.779, 24.431], [0.37, 10.165, 24.144], [2.116, 6.029, 24.43], [7.366, 4.916, 24.142], [5.756, 0.919, 22.31], [1.527, 9.154, 15.859], [9.342, 6.388, 18.954], [7.318, 5.723, 20.498], [0.59, 5.634, 20.673], [9.116, 2.147, 25.903], [0.365, 7.44, 23.946], [1.634, 3.63, 22.174], [0.712, 5.245, 15.662], [2.061, 4.606, 17.968], [2.201, 9.945, 18.443], [7.177, 8.288, 17.452], [7.447, 0.669, 20.379], [1.808, 2.168, 19.357], [8.039, 4.064, 15.285], [8.052, 8.332, 19.966], [1.494, 7.2, 17.881], [0.272, 3.048, 22.576], [8.811, 4.674, 16.728], [6.706, 2.988, 17.231], [8.221, 2.406, 15.03], [7.145, 1.954, 18.508], [9.554, 7.262, 16.75], [-0.005, 0.842, 19.988], [3.428, 4.482, 20.918], [5.641, 9.053, 11.642], [0.681, 1.558, 17.022], [2.286, 8.663, 17.266], [0.194, 2.045, 18.52], [4.411, 6.754, 20.082], [5.897, 0.693, 18.53], [3.568, 9.393, 20.837], [0.714, 9.075, 20.894], [1.942, 4.967, 21.346], [6.457, 4.576, 15.044], [9.018, 4.866, 14.009], [8.751, 1.464, 18.01], [8.691, 8.013, 18.103], [3.66, 4.293, 17.309]]}, "run_times": ["melt and quench of 2 cells with the learned potential PET-MAD, 64 runs (175 atoms): 2,237 to 7,540 s each on 4 vCPUs (AMD EPYC, Intel Xeon).", "r²SCAN relaxation, 126 runs (175 atoms): 213 to 1,659 s each on 16 vCPUs (AMD EPYC, Intel Xeon).", "HSE06 single point, 3 runs (175 atoms): 982 to 1,616 s each on 16 vCPUs (AMD EPYC, Intel Xeon)."]}